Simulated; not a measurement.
{"material": "Ibam V₆Si₅(110) on I4/mmm HfH₂(101)", "family": "joints between two conductors", "design": {"substrate": "HfH2", "film": "V6Si5", "fit": 1}, "method": "One abrupt interface between two stoichiometric slabs in vacuum, at 0 K, with the film strained to the substrate. Indices are on the axes of each space group's standard setting. Each crystal was relaxed beforehand in r²SCAN+rVV10 in VASP. The learned potential PET-MAD ranked its faces and endings, and with D3 chose the arrangement, and but for magnetic metals and some other magnets set the film's thinning and inner displacements and each slab's far face, which DFT holds as they are. r²SCAN+rVV10 in our DFT code (PAW, 480 eV, dipole correction) relaxed up to 6 Å on each side of the interface, and the same atoms of each slab alone, for up to three pairs of endings. The values are those of the pair with the highest work of separation less the cost of its two cuts, which is the potential's less what the bare slabs gain in DFT.", "check_against_measurements": {"summary": "The works were compared with published values for 30 pairs. The 6 pairs of solid elements, whose values rest on estimated surface energies, were 0.27 J/m² off (root mean square), but the 24 of a metal on a carbide, nitride or boride, mostly measured as liquid drops and then raised by 28% (the median by which the solid metals' calculated surface energies exceed their liquids' measured surface tensions), were 1.3 J/m² too high on average, and their differences hardly beat predicting none (1.15 against 1.26 J/m²). The work functions of 41 faces, nearly all of elements, were 0.31 eV off, and 0.11 eV too low on average. Works between other compounds, and the distance, are unchecked. About a fifth of the library was added after this comparison: most of its magnets, ordered alloys and semimetals, every crystal of over 24 atoms, and those with Pr, Nd or a noble gas.", "properties": {"work of separation": {"bar": "missed, with an error in a change of 1.18 J/m², against a bar of 0.45 and 1.44 for predicting no change", "least_change_taken_as_resolved": "1.45 J/m²"}, "contact potential": {"bar": "missed, with an error in a change of 0.41 eV, against a bar of 0.30 and 0.82 for predicting no change", "least_change_taken_as_resolved": "0.45 eV"}}}, "warnings": ["Nothing tests how far the two crystals would react in time, or whether this interface could be grown. Other faces, endings or oxygen contents can give very different values."], "substrate": {"formula": "HfH2", "space_group": "I4/mmm", "lattice_lengths_A": [3.45, 3.45, 4.309], "face": "(101)", "cells_in_the_ending": 1, "outer_planes_before_relaxing": "H, Hf at 0.7 Å, H at 1.3 Å, H at 2.7 Å", "on_the_relaxed_bare_face": "each element's outermost atom lies at a depth of 0.0 Å for H and 0.9 Å for Hf", "bare_work_function_eV": 3.79}, "film": {"formula": "V6Si5", "space_group": "Ibam", "lattice_lengths_A": [7.438, 15.801, 4.793], "face": "(110)", "cells_in_the_ending": 1, "outer_planes_before_relaxing": "Si, V₃Si at 0.6 Å, V at 1.1 Å, V at 1.5 Å", "on_the_relaxed_bare_face": "each element's outermost atom lies at a depth of 0.0 Å for Si and 0.6 Å for V", "note": "The lattice lengths are the unstrained crystal's, and the bare levels the strained film's.", "bare_work_function_eV": 4.92}, "fit": "2 cells of V₆Si₅(110) on 9 of HfH₂(101), with [1-1-1] along [1-5-1], in 85.7 Å² and 196 atoms; the film is strained by +2.6% and −0.2% in the plane and −0.5% along its normal", "values": {"work_of_separation_J_per_m2": 2.9, "shortest_distance_across_A": 1.85, "contact_potential_eV": 1.12}, "standard_errors": {}, "definitions": {"work_of_separation_J_per_m2": "The energy to part the interface into two relaxed slabs, with the film still strained.", "shortest_distance_across_A": "The shortest distance between an atom of the substrate and one of the film.", "contact_potential_eV": "The film's work function less the substrate's, on the bare faces that join."}, "search": ["the learned potential PET-MAD, with D3's dispersion, relaxed 32 placings of 2 pairs of endings, and has a work of separation of 3.28 J/m² for this one", "HfH₂ ends, before relaxing and in one cell of its face, in H, Hf at 0.7 Å, H at 1.3 Å, H at 2.7 Å", "V₆Si₅ ends, before relaxing and in one cell of its face, in Si, V₃Si at 0.6 Å, V at 1.1 Å, V at 1.5 Å"], "other_endings": ["in the same DFT with V₆Si₅ ending in Si, Si at 0.4 Å, Si at 0.7 Å, V₃Si at 1.4 Å, which ranks 0.56 J/m² behind: contact potential +1.25 eV and work of separation 2.35 J/m², with a bare work function of 5.05 eV for V₆Si₅ and V–H nearest across (its joined cell's furthest atom, of H, moved 2.07 Å; less sure, for a rearranged joined cell)"], "bonding": "shortest distance across 1.85 Å (V–H, the film's atom first); contacts within 1.17 times their covalent radii and 0.7 Å of both atoms' shortest: V–H 8.2 per nm² at 1.85–2.09 Å, Si–Hf 8.2 per nm² at 2.60–2.93 Å, V–Hf 3.5 per nm² at 2.73–2.86 Å", "structure": {"cell_A": [[-2.23, -8.777, 0.0], [9.765, 0.0, 0.0], [0.0, 0.0, 38.4]], "symbols": "H Hf H H Hf H H Hf H H Hf H H Hf H H Hf H H Hf H H Hf H H Hf H H Hf H H Hf H H Hf H H Hf H H Hf H H Hf H H Hf H H Hf H H Hf H H Hf H H Hf H H Hf H H Hf H H Hf H H Hf H H Hf H H Hf H H Hf H H Hf H H Hf H H Hf H H Hf H H Hf H H Hf H H Hf H H Hf H H Hf H Si Si Si Si V V V V V V Si Si Si Si V V V V V V Si Si Si Si Si Si V V V V V V Si Si Si Si V V V V V V Si Si Si Si Si Si V V V V V V Si Si Si Si V V V V V V Si Si Si Si Si Si V V V V V V Si Si Si Si V V V V V V Si Si", "substrate_atoms": 108, "positions_from_the_learned_potential_A": [[0.59, -4.44, 7.29], [8.75, -3.44, 8.1], [2.02, -5.34, 8.79], [8.52, -3.3, 10.12], [1.81, -5.2, 10.86], [0.19, -4.19, 11.52], [1.64, -5.1, 12.88], [-0.01, -4.09, 13.52], [8.17, -3.08, 14.26], [-0.11, -4.0, 15.57], [-0.24, -6.07, 16.7], [1.34, -5.03, 15.9], [3.84, -4.44, 7.29], [2.24, -3.44, 8.1], [5.28, -5.34, 8.79], [2.01, -3.3, 10.12], [5.06, -5.2, 10.86], [3.44, -4.19, 11.52], [4.92, -5.13, 12.87], [3.32, -4.09, 13.5], [1.67, -3.1, 14.12], [3.23, -4.04, 15.49], [3.0, -5.94, 16.23], [4.6, -5.03, 17.02], [2.42, -1.51, 7.29], [0.82, -0.52, 8.1], [3.85, -2.41, 8.79], [0.58, -0.37, 10.12], [3.64, -2.28, 10.86], [2.01, -1.26, 11.52], [3.5, -2.16, 12.87], [1.86, -1.16, 13.53], [0.25, -0.17, 14.25], [1.78, -1.12, 15.55], [1.59, -3.09, 16.13], [3.17, -2.13, 16.92], [-1.24, -7.36, 7.29], [6.92, -6.37, 8.1], [0.19, -8.27, 8.79], [6.69, -6.22, 10.12], [-0.02, -8.13, 10.86], [-1.64, -7.11, 11.52], [-0.18, -8.03, 12.88], [-1.78, -7.03, 13.56], [6.38, -6.01, 14.17], [7.92, -6.98, 15.59], [0.22, -0.09, 16.3], [-0.4, -8.09, 17.28], [7.1, -4.44, 7.29], [5.5, -3.44, 8.1], [-1.23, -5.34, 8.79], [5.27, -3.3, 10.12], [8.32, -5.2, 10.86], [6.7, -4.19, 11.52], [8.14, -5.12, 12.88], [6.53, -4.07, 13.52], [4.94, -3.05, 14.21], [6.41, -3.98, 15.52], [6.22, -5.91, 16.18], [7.96, -5.0, 16.21], [5.67, -1.51, 7.29], [4.07, -0.52, 8.1], [7.11, -2.41, 8.79], [3.84, -0.37, 10.12], [6.89, -2.28, 10.86], [5.27, -1.26, 11.52], [6.73, -2.15, 12.88], [5.14, -1.13, 13.59], [3.51, -0.16, 14.25], [5.07, -1.08, 15.65], [4.81, -3.08, 16.29], [6.41, -2.12, 17.15], [2.01, -7.36, 7.29], [0.41, -6.37, 8.1], [3.45, -8.27, 8.79], [0.18, -6.22, 10.12], [3.24, -8.13, 10.86], [1.61, -7.11, 11.52], [3.07, -8.02, 12.89], [1.42, -7.01, 13.55], [-0.18, -5.99, 14.32], [1.3, -7.01, 15.59], [3.4, -0.11, 16.3], [2.77, -7.71, 17.0], [8.93, -1.51, 7.29], [7.33, -0.52, 8.1], [0.6, -2.41, 8.79], [7.09, -0.37, 10.12], [0.38, -2.28, 10.86], [8.52, -1.26, 11.52], [0.21, -2.16, 12.87], [8.35, -1.15, 13.61], [6.76, -0.15, 14.34], [8.26, -1.07, 15.7], [8.1, -3.08, 16.38], [0.13, -2.13, 16.96], [5.27, -7.36, 7.29], [3.67, -6.37, 8.1], [6.7, -8.27, 8.79], [3.44, -6.22, 10.12], [6.49, -8.13, 10.86], [4.87, -7.11, 11.52], [6.34, -8.04, 12.88], [4.71, -7.06, 13.56], [3.09, -6.03, 14.2], [4.6, -7.04, 15.63], [6.71, -0.12, 16.8], [6.25, -7.66, 17.03], [9.19, -1.05, 31.11], [-0.4, -3.39, 30.75], [6.94, -6.16, 30.06], [6.76, -1.5, 30.05], [6.86, -3.82, 29.67], [3.25, -8.25, 29.56], [5.78, -8.25, 29.55], [-0.41, -5.39, 29.14], [9.24, -2.0, 28.8], [6.92, -6.15, 27.6], [4.51, -7.48, 27.59], [0.75, -3.71, 27.53], [8.06, -3.73, 27.53], [9.19, -0.05, 27.42], [6.78, -1.34, 27.41], [-0.43, -5.47, 26.28], [9.23, -2.07, 25.8], [3.29, -8.05, 25.44], [5.73, -8.05, 25.44], [6.84, -3.61, 25.39], [6.92, -5.96, 25.21], [6.78, -1.31, 24.73], [-0.49, -4.14, 24.35], [-0.39, -6.53, 24.0], [9.22, -0.59, 23.62], [6.85, -4.71, 23.19], [6.94, -7.06, 22.95], [0.74, -2.6, 22.93], [8.04, -2.62, 22.95], [4.53, -8.57, 22.53], [-0.44, -5.25, 22.06], [9.21, -0.57, 21.09], [6.75, -1.82, 21.0], [0.82, -7.02, 20.78], [-1.62, -7.04, 20.8], [-0.41, -3.18, 20.86], [6.82, -4.52, 20.77], [4.51, -8.67, 19.56], [-0.47, -5.26, 19.41], [5.69, -2.53, 18.84], [7.98, -2.53, 19.04], [6.88, -6.93, 18.7], [9.02, -0.47, 18.68], [6.96, -4.62, 18.36], [4.31, -1.05, 31.11], [4.48, -3.39, 30.75], [2.06, -6.16, 30.06], [1.87, -1.5, 30.05], [1.98, -3.82, 29.67], [-1.63, -8.25, 29.56], [0.9, -8.25, 29.55], [4.47, -5.39, 29.14], [4.36, -2.0, 28.8], [2.04, -6.15, 27.6], [-0.37, -7.48, 27.59], [5.64, -3.71, 27.53], [3.18, -3.73, 27.53], [4.31, -0.05, 27.42], [1.89, -1.34, 27.41], [4.45, -5.47, 26.28], [4.35, -2.07, 25.8], [-1.59, -8.05, 25.44], [0.85, -8.05, 25.44], [1.95, -3.61, 25.39], [2.04, -5.96, 25.21], [1.9, -1.31, 24.73], [4.4, -4.14, 24.35], [4.49, -6.53, 24.0], [4.34, -0.59, 23.62], [1.96, -4.71, 23.17], [2.03, -7.06, 22.94], [5.58, -2.62, 22.94], [3.14, -2.61, 22.9], [-0.34, -8.6, 22.54], [4.42, -5.19, 22.08], [4.33, -0.58, 21.06], [1.91, -1.77, 20.83], [5.68, -6.92, 20.82], [3.27, -6.93, 20.81], [4.35, -3.21, 20.77], [1.99, -4.51, 20.73], [-0.37, -8.56, 19.16], [4.44, -5.25, 19.12], [0.65, -2.47, 18.73], [3.12, -2.51, 18.72], [2.09, -6.96, 18.68], [4.48, -0.51, 18.64], [1.81, -4.63, 18.32]], "relaxed_positions_A": [[0.59, -4.44, 7.29], [8.75, -3.44, 8.1], [2.02, -5.34, 8.79], [8.52, -3.3, 10.12], [1.81, -5.2, 10.86], [0.19, -4.19, 11.52], [1.61, -5.09, 12.88], [-0.07, -4.08, 13.53], [8.11, -3.09, 14.27], [-0.16, -4.0, 15.59], [-0.3, -6.06, 16.74], [1.3, -4.99, 16.14], [3.84, -4.44, 7.29], [2.24, -3.44, 8.1], [5.28, -5.34, 8.79], [2.01, -3.3, 10.12], [5.06, -5.2, 10.86], [3.44, -4.19, 11.52], [4.88, -5.13, 12.87], [3.26, -4.08, 13.53], [1.63, -3.09, 14.12], [3.16, -4.05, 15.53], [2.93, -5.93, 16.24], [4.56, -5.06, 17.03], [2.42, -1.51, 7.29], [0.82, -0.52, 8.1], [3.85, -2.41, 8.79], [0.58, -0.37, 10.12], [3.64, -2.28, 10.86], [2.01, -1.26, 11.52], [3.47, -2.15, 12.88], [1.82, -1.14, 13.55], [0.21, -0.16, 14.28], [1.73, -1.09, 15.59], [1.53, -3.07, 16.13], [3.12, -2.13, 16.93], [-1.24, -7.36, 7.29], [6.92, -6.37, 8.1], [0.19, -8.27, 8.79], [6.69, -6.22, 10.12], [-0.02, -8.13, 10.86], [-1.64, -7.11, 11.52], [-0.21, -8.03, 12.89], [-1.83, -7.02, 13.59], [6.34, -6.0, 14.18], [7.89, -6.98, 15.63], [0.16, -0.08, 16.37], [-0.47, -8.05, 17.28], [7.1, -4.44, 7.29], [5.5, -3.44, 8.1], [-1.23, -5.34, 8.79], [5.27, -3.3, 10.12], [8.32, -5.2, 10.86], [6.7, -4.19, 11.52], [8.1, -5.11, 12.9], [6.48, -4.04, 13.54], [4.9, -3.04, 14.24], [6.38, -4.0, 15.56], [6.19, -5.93, 16.19], [7.93, -5.0, 16.24], [5.67, -1.51, 7.29], [4.07, -0.52, 8.1], [7.11, -2.41, 8.79], [3.84, -0.37, 10.12], [6.89, -2.28, 10.86], [5.27, -1.26, 11.52], [6.7, -2.14, 12.9], [5.09, -1.12, 13.62], [3.46, -0.14, 14.29], [5.01, -1.09, 15.7], [4.75, -3.1, 16.31], [6.35, -2.11, 17.12], [2.01, -7.36, 7.29], [0.41, -6.37, 8.1], [3.45, -8.27, 8.79], [0.18, -6.22, 10.12], [3.24, -8.13, 10.86], [1.61, -7.11, 11.52], [3.03, -8.02, 12.9], [1.37, -6.99, 13.57], [-0.22, -5.98, 14.32], [1.25, -6.99, 15.61], [3.33, -0.1, 16.37], [2.72, -7.7, 17.07], [8.93, -1.51, 7.29], [7.33, -0.52, 8.1], [0.6, -2.41, 8.79], [7.09, -0.37, 10.12], [0.38, -2.28, 10.86], [8.52, -1.26, 11.52], [0.18, -2.16, 12.88], [8.31, -1.15, 13.64], [6.72, -0.15, 14.35], [8.19, -1.07, 15.77], [8.03, -3.07, 16.43], [0.07, -2.13, 17.0], [5.27, -7.36, 7.29], [3.67, -6.37, 8.1], [6.7, -8.27, 8.79], [3.44, -6.22, 10.12], [6.49, -8.13, 10.86], [4.87, -7.11, 11.52], [6.31, -8.04, 12.89], [4.67, -7.05, 13.59], [3.05, -6.03, 14.2], [4.55, -7.04, 15.66], [6.64, -0.1, 16.85], [6.18, -7.68, 17.08], [9.17, -1.03, 31.19], [-0.42, -3.38, 30.83], [6.92, -6.14, 30.14], [6.74, -1.49, 30.13], [6.85, -3.8, 29.75], [3.23, -8.23, 29.64], [5.76, -8.23, 29.63], [-0.43, -5.37, 29.22], [9.22, -1.98, 28.88], [6.91, -6.14, 27.68], [4.49, -7.47, 27.67], [0.74, -3.7, 27.61], [8.04, -3.71, 27.61], [9.17, -0.03, 27.5], [6.76, -1.33, 27.49], [-0.45, -5.46, 26.36], [9.21, -2.05, 25.88], [3.27, -8.03, 25.52], [5.71, -8.03, 25.52], [6.82, -3.6, 25.47], [6.9, -5.94, 25.29], [6.76, -1.3, 24.81], [-0.5, -4.13, 24.43], [-0.41, -6.52, 24.08], [9.2, -0.58, 23.7], [6.85, -4.69, 23.26], [6.91, -7.05, 23.02], [0.72, -2.58, 23.0], [8.02, -2.6, 23.01], [4.51, -8.54, 22.58], [-0.48, -5.22, 22.14], [9.18, -0.57, 21.18], [6.71, -1.84, 21.06], [0.78, -6.97, 20.84], [-1.64, -7.0, 20.85], [-0.39, -3.15, 20.92], [6.75, -4.54, 20.82], [4.47, -8.68, 19.64], [-0.52, -5.17, 19.44], [5.64, -2.51, 18.86], [7.97, -2.52, 19.1], [6.88, -6.91, 18.74], [9.0, -0.45, 18.76], [6.9, -4.59, 18.39], [4.29, -1.03, 31.19], [4.46, -3.38, 30.83], [2.04, -6.14, 30.14], [1.86, -1.49, 30.13], [1.96, -3.8, 29.75], [-1.65, -8.23, 29.64], [0.88, -8.23, 29.63], [4.46, -5.37, 29.22], [4.34, -1.98, 28.88], [2.02, -6.14, 27.68], [-0.39, -7.47, 27.67], [5.62, -3.7, 27.61], [3.16, -3.71, 27.61], [4.29, -0.03, 27.5], [1.88, -1.33, 27.49], [4.44, -5.46, 26.36], [4.33, -2.05, 25.88], [-1.61, -8.03, 25.52], [0.83, -8.03, 25.52], [1.94, -3.6, 25.47], [2.02, -5.94, 25.29], [1.88, -1.3, 24.81], [4.38, -4.13, 24.43], [4.47, -6.52, 24.08], [4.32, -0.58, 23.7], [1.94, -4.69, 23.24], [2.02, -7.04, 23.01], [5.56, -2.61, 23.0], [3.13, -2.59, 22.96], [-0.36, -8.57, 22.59], [4.42, -5.18, 22.15], [4.34, -0.59, 21.14], [1.89, -1.76, 20.88], [5.66, -6.91, 20.85], [3.23, -6.9, 20.84], [4.33, -3.2, 20.81], [1.98, -4.51, 20.8], [-0.4, -8.52, 19.21], [4.4, -5.25, 19.11], [0.62, -2.47, 18.77], [3.09, -2.51, 18.74], [2.03, -6.95, 18.71], [4.42, -0.49, 18.71], [1.79, -4.62, 18.36]], "largest_force_eV_per_A": 0.058}, "run_times": ["structure search with the learned potential PET-MAD and D3 (196 atoms): 381 s on 16 vCPUs (AMD EPYC).", "r²SCAN+rVV10 relaxation of a slab in our DFT code, 5 runs (88 to 196 atoms): 106 to 505 s each on 16 vCPUs (Intel Xeon).", "r²SCAN+rVV10 single point of a slab in our DFT code, 5 runs (88 to 196 atoms): 86 to 571 s each on 16 vCPUs (Intel Xeon)."]}